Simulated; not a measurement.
{"formula": "Na2PaU2Se6", "space_group": "C2/m", "property": "refractive index and optical absorption", "method": {"name": "r²SCAN+rVV10 by independent particles, moved to HSE06's gap, without excitons, local fields, phonons or spin–orbit coupling", "program": "dft", "known_error": "In our test on PbTe, whose gap spin–orbit coupling nearly closes, this method falsely made it a solar cell of 28% efficiency."}, "notes": ["Spin–orbit coupling, which is left out, splits a partly filled f shell, and may change the gap and this spectrum markedly.", "The onsets share the error of HSE06's gap. We have no test on such magnets, and in our tests on four magnetic dioxides of actinides HSE06 missed the measured gap by 0.3 eV on average.", "Coordinates of k are in the reciprocal axes of the conventional cell.", "The remaining notes are on the crystal's structure and ground state.", "Few compounds of Pa have been made, so a missing competing phase is likelier than usual.", "A partly filled 5f shell has several states in r²SCAN, and a calculation can end in one that is up to 0.1 eV per atom above the lowest, with another gap and another ranking of the magnetic orders.", "The ground state's moments on protactinium and uranium are the spins alone, without the orbital moments that spin–orbit coupling brings. The real moments on protactinium and uranium, and their order, may be quite different, or they may vanish.", "r²SCAN puts the filled 5f levels of protactinium and uranium too high and the empty ones too low, so the real gap may be much wider than r²SCAN's.", "The ground state's two gaps alone don't show whether spin–orbit coupling has inverted the bands.", "With spin–orbit coupling a gap in r²SCAN+rVV10 is usually too narrow, unless the bands are inverted, so it needn't be nearer the real one than the gap without.", "r²SCAN+rVV10 can choose the wrong magnetic order, or give one to a crystal that really has none."], "caution": "Some of these results are doubtful; see the notes after them.", "values": {"refractive_index_at_long_wavelengths": 3.13, "electronic_permittivity": 9.82, "refractive_index_at_589_nm": 2.11, "refractive_index_at_589_nm_by_polarisation": {"along b": 1.96, "at 7° from a": 2.06, "nearly perpendicular to the ab plane": 2.33}, "birefringence_at_long_wavelengths": 1.105, "birefringence_at_589_nm": 0.37, "abbe_number": null, "onset_of_direct_absorption_at_1_per_μm_eV": 0.85, "onset_above_band_gap_eV": 0.05, "onset_of_direct_absorption_at_10_per_μm_eV": 1.03, "direct_absorption_at_589_nm_per_μm": 10, "efficiency_of_an_ideal_solar_cell_0.5_μm_thick_by_direct_absorption_percent": 25.0}, "structure": {"cell": {"a": 7.275, "b": 12.532, "c": 7.298, "beta": 109.32}, "sites": [["Na", "4g", 0, 0.1686, 0], ["Pa", "2c", 0, 0, 0.5], ["U", "4h", 0, 0.335, 0.5], ["Se", "4i", 0.2456, 0, 0.2625], ["Se", "8j", 0.2415, 0.1647, 0.7359]], "relaxed_in": "r²SCAN+rVV10", "starting_structure": "a calculated one from the Alexandria database"}, "ground_state": {"method": "r²SCAN+rVV10", "program": "dft", "energy_above_hull_meV_per_atom": 50, "magnetic_order": "ferromagnetic", "kind_of_order_is_decided_in_this_method": false}, "notes_on_the_results": {"notes": ["Spin–orbit coupling takes much of r²SCAN+rVV10's gap, so this spectrum, which lacks it, may be far from the real one.", "Every transition is moved up by 0.57 eV, which makes the least direct gap 0.85 eV, as in HSE06. The band gap in HSE06 is 0.81 eV, and without phonons nothing is absorbed between the two.", "The transition across r²SCAN+rVV10's least direct gap, at the zone-boundary point k = (0, 1, 0), is weak: its Kane energy 2|p|²/m is 0.42 eV, as a mean over polarisations. That is summed over the 3 transitions within about 0.03 eV of the lowest. The first transition at that point whose mean Kane energy is 1 eV or more lies 2.63 eV higher.", "Some polarisation reaches 1 per μm at 0.85 eV, and at 1.03 eV all of them do, a spread of 0.18 eV. The first polarisation lies along a and the last perpendicular to the ab plane, 89° apart.", "Up to 8 eV, the mean ε₂, smoothed by 0.1 eV, has peaks of 12 at 1.3 eV, 2.1 at 2.3 eV, 6.4 at 4.2 eV and 9.3 at 7.8 eV.", "Light of 589 nm lies above the direct gap, so the index there is the real part of a complex one, which we haven't tested and which can change fast with the wavelength. The mean index rises by 0.3209 from 656 to 486 nm, for an Abbe number of 3.5, which doesn't count, since the crystal absorbs at or near those wavelengths.", "Sunlight (AM1.5G) offers 54.1 mA/cm² above the band gap of 0.81 eV, of which a film 500 nm thick on a mirror, with no reflection at its front, absorbs 52.0. With only the radiative loss of a perfect absorber with that gap, a film's efficiency would be 25.0%. That is as uncertain as the absorption near the edge.", "The shift exceeds the gap that it corrects, so the strength of the absorption near the edge is uncertain. Where that absorption is strong, the index is uncertain too, even at long wavelengths. In a magnet one shift for all transitions is crude, and those within an ion's own shell, which colour many such crystals, are missing. With Pa and uranium, spin–orbit coupling could lower the edge by anything from almost nothing to about 1.2 eV, and no value from this spectrum is corrected for that. If p, d or f levels of Pa and uranium form a band edge, spin–orbit coupling mixes them, which can brighten a weak or forbidden transition, though not one that parity forbids, and can shrink the spread between polarisations. r²SCAN+rVV10 misplaces the f levels of Pa and uranium, so the transitions from or to them are unreliable.", "The remaining notes are on the crystal's structure and ground state.", "The magnetic order is undecided, since the lowest states are too close to rank with confidence.", "The gap depends on the order: in r²SCAN+rVV10 and on the same k-points, another state, with opposed spins and no net moment, has a gap that is 0.13 eV wider."]}, "run_times": {"this_property": ["HSE06 single point with band energies, 3 runs (11 atoms, 3×3×3 k-mesh, bands at 5 k-points, spin-polarised): 3.6 to 16 min each on 16 vCPUs, summing to 31 min.", "PBEsol+U single point, 2 runs (11 atoms, 8 k-points, spin-polarised): 32 s to 2.0 min each on 4 vCPUs (Intel Xeon).", "PBEsol+U search for the lowest filling of the orbitals (11 atoms, 8 k-points, spin-polarised, light settings): 49 s on 4 vCPUs (Intel Xeon).", "r²SCAN+rVV10 single point with independent-particle optics, 2 runs (11 atoms, 120 k-points, spin-polarised): 2.1 min (1 k-point for the optics, 51 empty bands) and 21 min (92 empty bands, k·p interpolation between the k-points) on 16 vCPUs (Intel Xeon).", "Together these used 15 vCPU-hours."]}}